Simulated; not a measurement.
{"formula": "VFe4Zn", "space_group": "F-43m", "property": "optical response and colour of a metal", "method": {"name": "r²SCAN", "program": "dft", "known_error": "In our tests on 21 metals, its reflectance near 633 nm missed the measured one by 4 percentage points in the median, but by 19 to 28 in copper, TiN and AuAl₂, and in an earlier test by 38 in VN."}, "notes": ["The spectrum is that of independent particles, without local fields or spin–orbit coupling. The free electrons' damping isn't calculated, but taken as 0.1 eV. The transitions between bands are smeared by 0.1 eV, and their lifetimes, which would smooth peaks and dips, are left out.", "A reflectance is a flat surface's at normal incidence, and the colour is that of its mirror reflection in daylight. They and ε are means over polarisations. The film is free-standing and has that mean ε, and the sunlight is AM1.5G. The sphere is far smaller than the wavelength, and a value for a range is a mean over photon energy.", "These are the figures of the magnetic order that is given, and can change much with that order. The plasma energy and colour can be far off if the moments are false.", "The lowest plasmon is taken as the first energy at which ε₁ rises through zero with an ε₂ under 2, or under 5 if that zero is sharp. The strongest peak of energy loss can lie far higher. Over 8 eV ε₁ often grazes zero, so the plasmon can be many eV wide, and another zero could have counted. Its energy hasn't been tested against measurement.", "The remaining notes are on the crystal's structure and ground state.", "r²SCAN puts the magnetic metals Cr, Fe and Co too low in energy beside many of their compounds, so one that has been made can seem unstable, most of all where that element is among its competing phases.", "r²SCAN can give a metal moments that are too large, or that the real one lacks, and can choose the wrong order."], "structure": {"cell": {"a": 6.729}, "sites": [["V", "4a", 0, 0, 0], ["Fe", "16e", 0.6242, 0.6242, 0.6242], ["Zn", "4c", 0.25, 0.25, 0.25]], "relaxed_in": "r²SCAN", "starting_structure": "a calculated one from the Alexandria database"}, "values": {"unscreened_plasma_energy_of_free_electrons_eV": 3.66, "lowest_plasmon_eV": 14.5, "interband_onset_eV": null, "reflectance_percent": {"450 nm": 55, "550 nm": 59, "633 nm": 56, "650 nm": 56}, "permittivity_at_633_nm": {"ε1": 1.9, "ε2": 25}, "interband_ε2": {"0.5 eV": 61, "0.75 eV": 77, "1 eV": 55, "1.25 eV": 47, "1.5 eV": 27, "2 eV": 26, "3 eV": 18, "5 eV": 7.0}, "colour_CIELAB": {"L*": 81, "a*": -1, "b*": 2, "C*": 2}, "sunlight_absorbed_by_an_opaque_piece_percent": 38, "daylight_through_a_10_nm_film_percent": 18, "absorption_of_a_small_sphere_in_water_um2_per_um3": {"400 to 700 nm": 12, "700 to 1350 nm": 4.3}, "mean_interband_ε2_from_800_to_2500_nm": 54}, "ground_state": {"method": "r²SCAN", "program": "dft", "energy_above_hull_meV_per_atom": 114, "magnetic_order": "ferrimagnetic"}, "notes_on_the_results": {"notes": ["The mean ε₁ first rises through zero at 0.40 eV, but with an ε₂ of 73 that is too damped to count as a plasmon. The lowest zero that is sharp, or has little loss, is the plasmon at 14.50 eV.", "Up to 8 eV, the mean ε₂ of the transitions between bands has local peaks of 85 at 0.7 eV and 6.1 at 6.8 eV. It is already over 1 at 0.3 eV, the lowest energy that is looked at, so no onset is given. A clear window, in which it stays under 1 just above the plasmon, is looked for only where the plasmon lies under 5 eV.", "The absorption of a small sphere of it in water has no strong, clear peak between 0.5 and 5 eV, but rises to 77 μm² per μm³ by 5 eV. The sphere's plasmon needs ε₁ near −3.5 and a small ε₂."]}, "run_times": {"this_property": ["r²SCAN single point with independent-particle optics (6 atoms, 11×11×11 k-mesh, 99 bands, k·p interpolation between the k-points, spin-polarised): 78 s on 4 vCPUs (AMD EPYC)."]}}